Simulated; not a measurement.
{"formula": "C2H18N8O8P2", "space_group": "P-1", "property": "relaxed structure and formation energy", "method": {"name": "r²SCAN+rVV10", "program": "dft", "known_error": "On molecular and organic crystals with hydrogen in our tests, none with a Hubbard U, it put 14 formation energies 0.1 eV per atom below their measured enthalpies, and made volumes 5% too small, on average. Its competing phases and elements may have used one too. Put on one zero, their energies agreed within 0.13 meV per atom in nine of ten, but about one magnetic run in fifty ended in another state."}, "notes": ["The hull is built from a list of measured and predicted phases of these elements, in the same method. Most of those were relaxed by a learned potential and then loosely by DFT, which in a few left the potential's cell as it was.", "The formation energy leaves out zero-point energy, which matters with so much hydrogen, and in our tests those of compounds rich in N–H bonds lay 0.06 to 0.19 eV per atom below their measured enthalpies.", "An organic compound can lie far above the hull and still keep, since its bonds change only over high barriers.", "The groups are judged by their atoms' distances, and leave out bonds to metals.", "A label such as H1 counts that element's sites, in the structure's order.", "The formation energy is relative to graphite, H₂ molecules, black P (measured enthalpies usually start from red P or else from white P, which lies higher), O₂ molecules and N₂ molecules.", "The relaxed crystal is itself among the listed phases, one from the Materials Project.", "The gap in r²SCAN+rVV10 is typically 20 to 30% too narrow, by our tests."], "values": {"formation_energy_eV_per_atom": -0.833, "energy_above_hull_meV_per_atom": 96, "cohesive_energy_eV_per_atom": 4.14, "band_gap_eV": 5.57, "gap_is_direct": false, "least_direct_gap_eV": 5.72, "density_g_per_cm3": 1.78, "volume_Å3_per_atom": 8.44, "magnetic_order": "none", "covalent_groups_of_non_metals_per_formula_unit": {"CH7N4": 2, "H3PO4": 1, "HPO4": 1}, "dimensions_of_bonding": 1, "is_polar": false, "nearest_neighbours_Å": {"H–N": 1.01, "H–O": 1.03, "C–N": 1.32, "P–O": 1.51}, "neighbours": {"C": "3 N (1 at 1.32 and 2 at 1.34 Å)", "H1 and H2": "2 O at 1.20 Å (180° apart)", "H3, H5 and H6": "1 N at 1.02 Å, facing 1 O at 1.79 to 1.91 Å (N–H···O 166 to 178°)", "H4, H7 and H9": "1 N at 1.01 to 1.02 Å, facing 1 O at 2.00 to 2.19 Å (N–H···O 144 to 165°)", "H8": "1 N at 1.02 Å, facing 1 O at 2.36 Å (N–H···O 133°)", "H10": "1 O at 1.03 Å, facing 1 O at 1.49 Å (O–H···O 178°)", "P": "4 O at 1.51 to 1.58 Å", "O1 and O4": "1 H at 1.20 Å and 1 P at 1.54 to 1.55 Å", "O2": "1 H at 1.03 Å and 1 P at 1.58 Å", "O3": "1 H at 1.49 Å (bonded to another atom) and 1 P at 1.51 Å", "N1": "1 H at 1.02 Å, 1 C at 1.34 Å and 1 N at 1.40 Å (C–N–N 119°)", "N2 and N3": "2 H at 1.01 to 1.02 Å (117 to 120° apart) and 1 C at 1.32 to 1.34 Å", "N4": "2 H at 1.02 Å (106° apart) and 1 N at 1.40 Å"}, "lowest_mixture_of_other_formulas": [{"formula": "(NH4)2HPO4", "space_group": "P2_1/c", "share_of_atoms": 0.842, "formation_energy_eV_per_atom": -1.097, "structure_is_from": "the Materials Project"}, {"formula": "N2", "space_group": "P4_2/mnm", "share_of_atoms": 0.105, "formation_energy_eV_per_atom": -0.047, "structure_is_from": "the Materials Project"}, {"formula": "C", "share_of_atoms": 0.053}], "energy_above_that_mixture_meV_per_atom": 96}, "structure": {"cell": {"a": 6.736, "b": 6.649, "c": 7.363, "alpha": 84.74, "beta": 80.24, "gamma": 81.77}, "sites": [["C", "2i", 0.0567, 0.2425, 0.4457], ["H", "1a", 0, 0, 0], ["H", "1d", 0.5, 0, 0], ["H", "2i", 0.0752, 0.2329, 0.7211], ["H", "2i", 0.0888, 0.2382, 0.1655], ["H", "2i", 0.22, 0.7055, 0.6319], ["H", "2i", 0.221, 0.7159, 0.3945], ["H", "2i", 0.3142, 0.2156, 0.26], ["H", "2i", 0.4119, 0.3314, 0.6163], ["H", "2i", 0.4132, 0.086, 0.6369], ["H", "2i", 0.444, 0.488, 0.8447], ["P", "2i", 0.2874, 0.7487, 0.9995], ["O", "2i", 0.0572, 0.8239, 0.0336], ["O", "2i", 0.3086, 0.5829, 0.8544], ["O", "2i", 0.3624, 0.6537, 0.1741], ["O", "2i", 0.4071, 0.9213, 0.9067], ["N", "2i", 0.1536, 0.2425, 0.5897], ["N", "2i", 0.1608, 0.2318, 0.2765], ["N", "2i", 0.1454, 0.7494, 0.5231], ["N", "2i", 0.3668, 0.2147, 0.5606]], "relaxed_in": "r²SCAN+rVV10", "before_relaxation": {"source": "a calculated one from the Materials Project", "space_group": "P-1", "cell": {"a": 6.906, "b": 7.249, "c": 7.465, "alpha": 86.88, "beta": 81.05, "gamma": 78.7}, "sites": [["C", "2i", 0.043, 0.2502, 0.4597], ["H", "1a", 0, 0, 0], ["H", "1d", 0.5, 0, 0], ["H", "2i", 0.0567, 0.2245, 0.7338], ["H", "2i", 0.0795, 0.2462, 0.1822], ["H", "2i", 0.2301, 0.6893, 0.624], ["H", "2i", 0.2339, 0.7072, 0.3861], ["H", "2i", 0.3002, 0.2152, 0.2806], ["H", "2i", 0.3924, 0.2959, 0.6486], ["H", "2i", 0.3927, 0.0701, 0.6483], ["H", "2i", 0.4556, 0.4966, 0.8428], ["P", "2i", 0.3021, 0.7583, 0.9919], ["O", "2i", 0.0724, 0.8359, 0.0222], ["O", "2i", 0.3309, 0.6043, 0.8406], ["O", "2i", 0.3731, 0.6646, 0.1647], ["O", "2i", 0.4189, 0.9129, 0.91], ["N", "2i", 0.1371, 0.2336, 0.6064], ["N", "2i", 0.1484, 0.246, 0.2935], ["N", "2i", 0.1561, 0.7289, 0.5154], ["N", "2i", 0.3466, 0.1956, 0.583]]}}, "notes_on_the_results": {"notes": ["DFT reaches this structure both by itself and after a learned potential has taken the relaxation's first steps. No distortion of lower symmetry was looked for, except any that an order of spins or orbitals brings, so the crystal may be unstable against one.", "The strongest bonds, judged by their lengths, form chains and separate CH₇N₄ groups, and the shortest contact between those is H–O at 1.49 Å. That joins two of one kind of part, and not parts of different kinds. Between atoms other than H it is O–O at 2.52 Å.", "Another structure of this formula, one from the Materials Project in space group P1, made of separate CH₇N₄ and H₂PO₄ groups, lies 2 meV per atom below the crystal, which counts as a tie, and has nearly the same volume.", "No moments survive from a start with parallel spins.", "The band gap is indirect, from the zone-boundary point k = (0.5, 0, 0) to Γ. The least direct gap lies at Γ. Here k is in the reciprocal axes of the conventional cell."]}, "run_times": {"relaxation_and_ground_state": ["The learned potential PET-MAD, first guess at the structure, which DFT may not use (38 atoms): 20 s on 4 vCPUs (AMD EPYC).", "r²SCAN+rVV10 single point, 2 runs (38 atoms, 36 k-points, spin-polarised): 11 to 12 s each on 16 vCPUs (AMD EPYC).", "r²SCAN+rVV10 relaxation, 5 runs (38 atoms): from 8 s (36 k-points, 2 steps) to 26 s (36 k-points, 16 steps) on 16 vCPUs (AMD EPYC), summing to 80 s.", "r²SCAN+rVV10 single point with band energies, 2 runs (38 atoms, 36 k-points): 10 s (bands at 37 k-points) and 26 s (bands at 125 k-points) on 16 vCPUs (AMD EPYC).", "Together these used 38 vCPU-minutes."]}}